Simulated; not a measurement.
{"formula": "Y3Mg2Pd2", "space_group": "Cmmm", "property": "Bader charges", "method": {"name": "r²SCAN, with Bader's analysis of the density", "program": "our DFT code", "known_error": "In our tests on over 100 crystals, our DFT code's and VASP's mean charges of an element differed by 0.01 e in the median, and by about 0.3 e at most, in perchlorates, where our DFT code's match a calculation with all the electrons."}, "notes": ["Sites are numbered by element in the order of the structure's list, and are given only where an element's atoms differ by 0.05 e or more.", "A Bader charge is not an oxidation state: in a salt it's usually smaller, and in an alloy it also counts how the atoms share the space.", "Our own script averages the atoms' charges, and gives any maximum of the density on a bond between two like atoms of a non-metal or metalloid to those atoms.", "Electrons between the atoms, as in an electride, count as an atom's unless the density has a maximum there."], "caution": "The crystal's structure or ground state is in some doubt; see the notes after the results.", "structure": {"cell": {"a": 4.166, "b": 22.255, "c": 3.692}, "sites": [["Y", "2a", 0, 0, 0], ["Y", "4i", 0, 0.1747, 0], ["Mg", "4j", 0, 0.4159, 0.5], ["Pd", "4j", 0, 0.29, 0.5]], "relaxed_in": "r²SCAN", "starting_structure": "a calculated one from the Alexandria database"}, "values": {"mean_charges_e": {"Y": 1.32, "Mg": -0.25, "Pd": -1.73}, "charges_of_unlike_sites_e": {"Y1": 0.8, "Y2": 1.58}, "mean_basin_volumes_Å3": {"Y": 20.6, "Mg": 26.0, "Pd": 28.7}}, "ground_state": {"method": "r²SCAN", "program": "our DFT code", "energy_above_hull_meV_per_atom": 60, "magnetic_order": "ferromagnetic", "kind_of_order_is_decided_in_this_method": false}, "notes_on_the_results": {"notes": ["The remaining notes are on the crystal's structure and ground state.", "The magnetic order is undecided, since a rougher run with opposed spins, which are slight within the atomic spheres, ended near or below parallel spins and wasn't followed up. DFT often gives a metal weak moments that the real one lacks, so this one's may not be real."]}, "run_times": {"this_property": ["Our DFT code, r²SCAN single point with Bader charges (7 atoms, 560 k-points, spin-polarised): 45 s on 16 vCPUs (AMD EPYC)."]}}